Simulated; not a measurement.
{"property": "capture of carriers at a defect's level", "host": "4H-SiC", "formula": "SiC", "space_group": "P6_3mc", "defect": "Cl on a site of C next to Si on a site of C", "symbol": "Cl_C–Si_C", "level": "(0/-1)", "lies_on": "the hexagonal site of C and the quasi-cubic site of C", "series": ["Capture at the levels of Cl_C–Si_C in 4H-SiC", "Capture at the (0/-1) level of Cl_C in 4H-SiC, alone and with a neighbouring defect", "Capture at the (0/-1) level of Si_C in 4H-SiC, alone and with a neighbouring defect"], "method": "Every value is calculated by DFT, and not measured, in our plane-wave PAW DFT code. Each is under its method's name: the screened hybrid HSE06; DD-r²SCAN, which is r²SCAN with a share of 1/ε∞ = 0.151 of unscreened exact exchange; the middle-range hybrid HISS; or plain r²SCAN, whose gap is too narrow. The cell has 160 sites, on r²SCAN's lattice, with a shifted 2×2×2 k-mesh and smooth cutoffs centred on 390 eV (HSE06, DD-r²SCAN, HISS and r²SCAN). Each charge's start came from a search of many sites, shapes and spins in r²SCAN and HSE06, on an earlier build. HSE06 relaxed those starts. To find two states that a downhill path joins, one charge's structure is then given the other charge and relaxed. Each method relaxed both states at those spins, and followed each along the line through the minima, with closed shells kept unpolarised. Lower electronic states were searched for at both minima's structures, and not at the other points. The points take a looser SCF tolerance than the default, which moved a test's energy by under 0.2 meV. Where the carrier leaves its orbital on the defect, the difference of the two curves is extended as a straight line. Levels have Kumagai and Oba's correction (Phys. Rev. B 89, 195205), and count from that method's own band edges. The ions beyond the cell are added, as a second vibration that a point charge displaces, to the relaxation energies, Huang–Rhys factors, light, barriers and cross-sections. Cross-sections follow Alkauskas, Yan and Van de Walle (Phys. Rev. B 90, 075202), on each method's anharmonic curves. All take HSE06's electron–phonon coupling with the bands within 26 meV of the edge, uncorrected for the cell's charge, and a point charge's Sommerfeld factor at HSE06's harmonic mean mass. That analysis is by our own code. There is no spin–orbit coupling, dispersion term, vibrational entropy or narrowing of the gap by vibrations.", "lab_check": {"result": "This kind missed most of the marks that were set before it was compared with measurements. Only its levels passed. The figures are HSE06's, mostly for Si, Ge and GaN, and no gate oxide or silicon nitride was checked.", "levels": "Passed in HSE06 and DD-r²SCAN, and missed in the other two. 55 of 57 were found, and missed by 0.13 eV on average (10% of the gap), and by up to 0.67. DD-r²SCAN's missed by 0.13, HISS's by 0.18 and r²SCAN's by 0.28. Differences within a host missed by 0.14 eV, which is 90% of their mean size, though those over 0.2 eV had the right sign in 93% of pairs. The only three in oxides (Ga₂O₃ and ZnO) were all about 0.4 eV too shallow (34 to 71% of their depth). HSE06's gaps of GaN and AlN are 8% too narrow, and the other hybrids' 5 to 16% too wide. Oxides' gaps may be further off.", "relaxation_energies": "Missed. 20 were too large by 0.17 eV on average (53% of the measured mean), as an offset and not a factor, and the other hybrids' were larger still. In GaN about 0.07 eV of that comes from how the measured ones are defined. Changes within a host were good to 28%, and those over 0.1 eV had the right sign in 96% of pairs. Ten phonon energies were 37% too low, largely as they leave out the ions beyond the cell.", "light": "Missed. All 16 energies were too low, by 0.45 eV on average (17%; DD-r²SCAN's missed by 12% and HISS's by 11%) and by up to 1.3 in ZnO, though changes over 0.2 eV within a host all had the right sign. Ten widths in GaN were within 11% on average, but their order was unreliable.", "cross_sections": "Missed badly. 30 of 44 got a value. The 16 that release under three times their relaxation energy were off by a median factor of 10, and by up to 10⁵. The other 14 were off by a median factor of about 6,000, and by up to 10¹⁰ or more, nearly all too low, as were all 7 at attractive centres.", "barriers": "Missed. The cross-sections' own had a value for only 11, which missed by 0.02 eV on average, or as much as their size. Of the 16 classical barriers on the curves, 8 were under 0.1 eV, and the rest were 0.12 to 2.3 eV. So a high barrier or a small cross-section here doesn't show that the real capture is slow."}, "known_error": "A random sample, of 69 levels of 25 defects, was repeated in HSE06 in a cell about twice as large, at one k-point. In gaps over 2 eV the levels moved by 0.3% of the gap on average, the relaxation energies by 1.5% of their mean and the barriers by 5% of theirs. In narrower gaps those were 1.3%, 7% and 27%, the last mostly in a few cases. Cross-sections typically moved under twofold, but at worst by over 10⁵ (in Ge). By the later, fuller set of those repeats, about one in nine distances between the minima, and one in seven Huang–Rhys factors, moved by 10% or more. Searching 26 crossings in all coordinates changed their barriers by about 20% of their mean, and lowered 5 by over 0.1 eV. In a small cell, VASP's HSE06 repeated 172 sums of the two relaxation energies to 0.3% of their mean in the wider gaps, and to 0.5% in the narrower. In one more it ended in another electronic state, and was 55% higher. A barrier that rests on an extended curve is rough. Searching 61 defects again, with three times the random moves, found a lower state at 7 of their 183 stable charges (4%).", "definitions": "Q is the mass-weighted distance along the straight line from the higher charge's minimum (x = 0) to the lower's (x = 1). A charge's relaxation energy is its energy at the other's structure above its own minimum. Its phonon energy is from the cell's curvature along Q about that minimum, and its Huang–Rhys factor counts the phonons in its relaxation. A barrier on the curves is the least classical energy at which the two states meet, with the carrier at its band's edge. Tunnelling or a crossing off the line can make a real activation energy far lower, and a repulsive centre's field adds to it. Marcus's is (released − λ)²/4λ, for the mean relaxation energy λ, where the two are within twofold. A capture is inverted if it releases more than the final charge's relaxation energy. Light's energies are vertical ones, between the level and that band's edge. They're given where they lie in the gap and both charges keep the carrier on the defect, and don't show that it glows. A width is at half height, for a Gaussian. It takes one vibration along the line for all those in the cell, and so is narrower than they would give wherever soft and stiff ones both take part. A cross-section is for direct capture by many phonons alone, into one final structure, and is the coefficient over √(3kT/m), with the density-of-states mass. It leaves out capture through excited or hydrogen-like states, other vibrations, Auger capture and light, so a real one can be far larger. The carrier is taken to be in its band, though many oxides trap holes by themselves. A host's atom between the sites, with an empty site beside it, has sometimes just swung aside by about 1 Å, with its bonds whole. A small v is a vacancy.", "notes_with_values_in_HSE06_unless_they_name_another_method": ["Some of these results are doubtful; see the notes after them."], "band_gap_eV": {"HSE06": 3.14, "DD-r²SCAN": 3.5, "HISS": 3.68, "r²SCAN": 2.61}, "level_above_valence_band_eV": {"HSE06": 2.8, "DD-r²SCAN": 2.98, "HISS": 3.21, "r²SCAN": 2.38}, "distance_between_the_minima_u½Å": {"HSE06": 1.0, "DD-r²SCAN": 1.01, "HISS": 1.03, "r²SCAN": 0.97}, "longest_move_of_an_atom_Å": {"HSE06": 0.14, "DD-r²SCAN": 0.13, "HISS": 0.13, "r²SCAN": 0.14}, "part_of_each_relaxation_energy_from_ions_beyond_the_cell_eV": 0.09, "states": [{"charge": 0, "net_spin_μB": 1, "structure_in_HSE06": "One Cl lies on a 4-fold site of C, with 4 Si at 2.20 to 2.60 Å. One Si lies on a 4-fold site of C, with 4 Si at 2.14 to 2.17 Å. Those two atoms are 3.15 Å apart. Of the host's other atoms, these have drawn together: Si–Si from 3.08 to 2.47 Å, Si–Si from 3.08 to 2.47 Å and Si–Si from 3.08 to 2.47 Å.", "relaxation_energy_eV": {"HSE06": 0.49, "DD-r²SCAN": 0.54, "HISS": 0.6, "r²SCAN": 0.45}, "phonon_energy_meV": {"HSE06": 53, "DD-r²SCAN": 58, "HISS": 60, "r²SCAN": 52}, "Huang_Rhys_factor": {"HSE06": 8.3, "DD-r²SCAN": 8.6, "HISS": 9.3, "r²SCAN": 7.7}}, {"charge": -1, "net_spin_μB": 0, "structure_in_HSE06": "One Cl lies on a 4-fold site of C, with 4 Si at 2.19 to 2.63 Å. One Si lies on a 4-fold site of C, with 4 Si at 2.14 to 2.16 Å. Those two atoms are 3.14 Å apart. Of the host's other atoms, these have drawn together: Si–Si from 3.08 to 2.47 Å, Si–Si from 3.08 to 2.47 Å, Si–Si from 3.08 to 2.48 Å, Si–Si from 3.08 to 2.48 Å and Si–Si from 3.08 to 2.48 Å, and 1 more pairs.", "relaxation_energy_eV": {"HSE06": 0.34, "DD-r²SCAN": 0.39, "HISS": 0.43, "r²SCAN": 0.3}, "phonon_energy_meV": {"HSE06": 54, "DD-r²SCAN": 58, "HISS": 61, "r²SCAN": 51}, "Huang_Rhys_factor": {"HSE06": 5.3, "DD-r²SCAN": 5.9, "HISS": 6.4, "r²SCAN": 4.9}}], "electron_capture": {"reaction": "Cl_C–Si_C(0) + e⁻ → Cl_C–Si_C(-1)", "centre": "neutral", "energy_released_eV": {"HSE06": 0.34, "DD-r²SCAN": 0.52, "HISS": 0.47, "r²SCAN": 0.22}, "barrier_on_the_curves_eV": {"HSE06": 0.0, "DD-r²SCAN": 0.02, "HISS": 0.0, "r²SCAN": 0.01}, "Marcus's_barrier_eV": {"HSE06": 0.0, "DD-r²SCAN": 0.0, "HISS": 0.0, "r²SCAN": 0.02}, "emitted_light_eV": {"DD-r²SCAN": 0.13}, "absorbed_light_that_frees_the_carrier_eV": {"HSE06": 0.83, "DD-r²SCAN": 1.07, "HISS": 1.07, "r²SCAN": 0.67}, "direct_multiphonon_cross_section_at_300_K_cm²": {"HSE06": 7.8e-14, "DD-r²SCAN": 4.9e-14, "HISS": 7e-14, "r²SCAN": 6e-14}, "its_range_among_the_hybrids_in_decades": 0.2, "in_HSE06": {"coupling_eV_per_u½Å": 0.17, "coupling_taken_at": "Cl_C–Si_C(-1)", "Sommerfeld_factor_at_300_K": 1.0, "coefficient_at_300_K_cm³_per_s": 1.5e-06, "cross_section_cm²": {"150 K": 1.1e-13, "450 K": 6.3e-14}, "its_activation_energy_near_300_K_eV": -0.01}}, "hole_capture": {"reaction": "Cl_C–Si_C(-1) + h⁺ → Cl_C–Si_C(0)", "centre": "attractive", "energy_released_eV": {"HSE06": 2.8, "DD-r²SCAN": 2.98, "HISS": 3.21, "r²SCAN": 2.38}, "barrier_rests_on_an_extended_curve_in": "HSE06, DD-r²SCAN, HISS and r²SCAN", "barrier_on_the_curves_eV": {"HSE06": "over 2.5", "DD-r²SCAN": "over 2.5", "HISS": "over 2.5"}, "Marcus's_barrier_eV": {"HSE06": "over 2.5", "DD-r²SCAN": "over 2.5", "HISS": "over 2.5", "r²SCAN": "over 2.5"}, "emitted_light_eV": {"HSE06": 2.31, "DD-r²SCAN": 2.44, "HISS": 2.61, "r²SCAN": 1.93}, "its_width_at_0_K_eV": {"HSE06": 0.47, "DD-r²SCAN": 0.49, "HISS": 0.52, "r²SCAN": 0.45}, "absorbed_light_that_frees_the_carrier_eV": {"HSE06": 3.14, "DD-r²SCAN": 3.37, "HISS": 3.64}, "doubts_on_the_cross_section": "In HSE06 the capture releases over three times its relaxation energy, where one vibration gives far too little, and other routes usually take over. An attractive centre often captures much faster through its hydrogen-like states.", "direct_multiphonon_cross_section_at_300_K_cm²": {"HSE06": "under 1e-24", "DD-r²SCAN": "under 1e-24", "HISS": "under 1e-24", "r²SCAN": "under 1e-24"}, "in_HSE06": {"coupling_eV_per_u½Å": 0.0091, "coupling_taken_at": "Cl_C–Si_C(0)", "Sommerfeld_factor_at_300_K": 13.0}}, "agreement_between_methods": {"the_level_lies": {"in the gap's upper half": "HSE06, DD-r²SCAN, HISS and r²SCAN"}, "the_lower_barrier_on_the_curves_is": {"the electron's": "HSE06, DD-r²SCAN, HISS and r²SCAN"}, "the_electron's_capture_is": {"inverted": "HSE06, DD-r²SCAN and HISS", "not inverted": "r²SCAN"}, "the_hole's_capture_is": {"inverted": "HSE06, DD-r²SCAN, HISS and r²SCAN"}, "range_of_λ_among_the_hybrids_as_percent_of_its_mean": 22}, "atoms_in_HSE06": {"orbital_that_takes_the_carrier": "By Löwdin's projections at x = 0.5 and one k-point, which can make like atoms differ, it has 31% on Si7 (mostly p), and 23% on the half of the atoms that is furthest from the defect.", "bonds_and_near_distances_that_change_most_Å_from_0_to_-1": ["Si7–Si9 2.631 → 2.476", "Si7–Si10 2.655 → 2.501", "Si8–Si7 2.621 → 2.468", "Si7–Cl1 2.483 → 2.625", "Si9–C2 1.888 → 1.933", "Si8–C1 1.883 → 1.926"], "columns": "atom | place at x = 0, in Å from the defect's middle | move to x = 1, in Å | moments at x = 0 and 1, in μB", "nearest_atoms": ["Cl1 | 0.00 -0.91 -1.29 | 0.00 0.01 0.01 | 0.02 0.00", "Si1 | 0.00 0.91 1.29 | 0.00 0.00 0.00 | 0.01 0.00", "Si2 | 0.00 1.26 -0.82 | -0.01 -0.01 0.00 | 0.01 0.00", "Si3 | 1.78 -0.07 2.01 | 0.00 -0.01 0.00 | 0.01 0.00", "Si4 | -1.78 -0.07 2.00 | 0.00 0.00 0.00 | 0.00 0.00", "Si5 | 0.01 2.95 2.00 | 0.00 0.00 0.00 | 0.00 0.00", "Si6 | -1.81 -1.88 -0.50 | 0.01 0.01 -0.01 | 0.01 0.00", "Si7 | 2.04 -2.01 -0.40 | 0.11 -0.06 0.05 | 0.25 0.00", "Si8 | 3.11 -4.39 -0.60 | 0.00 0.06 0.02 | 0.07 0.00", "Si9 | 4.65 -1.74 -0.60 | -0.05 -0.03 0.02 | 0.07 0.00", "Si10 | 3.13 -2.67 1.93 | 0.00 0.00 -0.06 | 0.06 0.00", "C1 | 3.08 -6.16 -1.25 | 0.00 0.02 0.01 | 0.01 0.00", "C2 | 6.17 -0.84 -1.24 | -0.01 -0.01 0.01 | 0.01 0.00"]}, "curves_in_HSE06": {"columns": "x | Q in u½Å | the cell's energy in eV above its own minimum, of Cl_C–Si_C(0) | of Cl_C–Si_C(-1). Brackets mark a point that the curve leaves out, as one charge's electrons are changing their state there or before it, and a dash one that wasn't obtained.", "points": ["-3.18 | -3.19 | 2.620 | –", "-2.74 | -2.75 | 1.797 | –", "-1.50 | -1.51 | 0.488 | (0.989)", "-0.62 | -0.62 | 0.110 | 0.510", "0.00 | 0.00 | 0.000 | 0.246", "0.25 | 0.25 | 0.022 | 0.153", "0.50 | 0.50 | 0.093 | 0.075", "0.75 | 0.75 | 0.219 | 0.021", "1.00 | 1.00 | 0.403 | 0.000", "1.67 | 1.68 | (0.666) | 0.193", "2.15 | 2.16 | – | 0.635", "2.65 | 2.66 | – | 1.426", "3.14 | 3.16 | – | 2.625"]}, "host_crystal": {"primitive_cell_Å": ["3.0779 0.0000 0.0000", "-1.5390 2.6655 0.0000", "0.0000 0.0000 10.0772"], "supercell_matrix": [[0, 4, 0], [2, -1, -1], [-5, -2, 0]], "nearest_image_Å": 12.3, "means_over_directions_in_r²SCAN": {"optical_permittivity": 6.64, "static_permittivity": 10.0, "mean_longitudinal_optical_phonon_meV": 121}, "masses_of_one_band_and_valley_in_HSE06": {"electron": {"density_of_states": 0.35, "harmonic_mean": 0.34}, "hole": {"density_of_states": 1.6, "harmonic_mean": 0.68}}}, "notes_on_the_results": {"notes_with_values_in_HSE06_unless_they_name_another_method": ["In the search for starts this pair at 0 and -1 lay above its separated parts at every Fermi level, so there it isn't bound, and would last only while they can't move.", "In HSE06 and r²SCAN part of the carrier's orbital lies far from the defect's middle, so its values may depend on the cell's size."]}, "run_times": ["HSE06 relaxation and search for lower electronic states in our DFT code, 3 runs (160 atoms): 24 s each on one H100.", "HSE06 in our DFT code: both charges' relaxations, the points of both curves, and the searches for lower electronic states (160 atoms): 160 s on one H100.", "HSE06 relaxation of the perfect supercell, and band edges in the primitive cell, in our DFT code (160 atoms): 12 s on one H200.", "HSE06 electron–phonon couplings with the band edges in our DFT code (160 atoms): 93 s on one H100.", "DD-r²SCAN in our DFT code: both charges' relaxations, the points of both curves, and the searches for lower electronic states (160 atoms): 193 s on one H100.", "DD-r²SCAN relaxation of the perfect supercell, and band edges in the primitive cell, in our DFT code (160 atoms): 15 s on one H100.", "HISS in our DFT code: both charges' relaxations, the points of both curves, and the searches for lower electronic states (160 atoms): 210 s on one H100.", "HISS relaxation of the perfect supercell, and band edges in the primitive cell, in our DFT code (160 atoms): 33 s on one H200.", "r²SCAN in our DFT code: both charges' relaxations, the points of both curves, and the searches for lower electronic states (160 atoms): 889 s on 32 vCPUs (Intel Xeon 6975P-C).", "r²SCAN relaxation of the perfect supercell, and band edges in the primitive cell, in our DFT code (160 atoms): 17 s on 32 vCPUs (AMD EPYC)."]}